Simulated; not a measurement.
{"property": "capture of carriers at a defect's level", "host": "β-Ga₂O₃", "formula": "Ga2O3", "space_group": "C2/m", "defect": "Be on a site of Ga next to a vacancy of Ga", "symbol": "Be_Ga–v_Ga", "level": "(-2/-3)", "lies_on": "site 1 of Ga's 2 kinds (4 O at a mean 1.84 Å in the crystal) and site 1 of Ga's 2 kinds (4 O at a mean 1.84 Å in the crystal)", "series": ["Capture at the levels of Be_Ga–v_Ga in β-Ga₂O₃", "Capture at the (-2/-3) level of Be_Ga in β-Ga₂O₃, alone and with a neighbouring defect", "Capture at the (-2/-3) level of v_Ga in β-Ga₂O₃, alone and with a neighbouring defect"], "method": "Every value is calculated by DFT, and not measured, in our plane-wave PAW DFT code. Each is under its method's name: the screened hybrid HSE06; DD-r²SCAN, which is r²SCAN with a share of 1/ε∞ = 0.265 of unscreened exact exchange; the middle-range hybrid HISS; or plain r²SCAN, whose gap is too narrow. The cell has 170 sites, on r²SCAN's lattice, with one mean-value k-point and smooth cutoffs centred on 510 eV (HSE06 and HISS) and 540 eV (DD-r²SCAN and r²SCAN). Each charge's start came from a search of many sites, shapes and spins in r²SCAN and HSE06, on an earlier build. HSE06 relaxed those starts. To find two states that a downhill path joins, one charge's structure is then given the other charge and relaxed. Each method relaxed both states at those spins, and followed each along the line through the minima, with closed shells kept unpolarised. Lower electronic states were searched for at both minima's structures, and not at the other points. The points take a looser SCF tolerance than the default, which moved a test's energy by under 0.2 meV. Where the carrier leaves its orbital on the defect, the difference of the two curves is extended as a straight line. Levels have Kumagai and Oba's correction (Phys. Rev. B 89, 195205), and count from that method's own band edges. The ions beyond the cell are added, as a second vibration that a point charge displaces, to the relaxation energies, Huang–Rhys factors, light, barriers and cross-sections. Cross-sections follow Alkauskas, Yan and Van de Walle (Phys. Rev. B 90, 075202), on each method's anharmonic curves. All take HSE06's electron–phonon coupling with the bands within 26 meV of the edge, uncorrected for the cell's charge, and a point charge's Sommerfeld factor at HSE06's harmonic mean mass. That analysis is by our own code. There is no spin–orbit coupling, dispersion term, vibrational entropy or narrowing of the gap by vibrations.", "lab_check": {"result": "This kind missed most of the marks that were set before it was compared with measurements. Only its levels passed. The figures are HSE06's, mostly for Si, Ge and GaN, and no gate oxide or silicon nitride was checked.", "levels": "Passed in HSE06 and DD-r²SCAN, and missed in the other two. 55 of 57 were found, and missed by 0.13 eV on average (10% of the gap), and by up to 0.67. DD-r²SCAN's missed by 0.13, HISS's by 0.18 and r²SCAN's by 0.28. Differences within a host missed by 0.14 eV, which is 90% of their mean size, though those over 0.2 eV had the right sign in 93% of pairs. The only three in oxides (Ga₂O₃ and ZnO) were all about 0.4 eV too shallow (34 to 71% of their depth). HSE06's gaps of GaN and AlN are 8% too narrow, and the other hybrids' 5 to 16% too wide. Oxides' gaps may be further off.", "relaxation_energies": "Missed. 20 were too large by 0.17 eV on average (53% of the measured mean), as an offset and not a factor, and the other hybrids' were larger still. In GaN about 0.07 eV of that comes from how the measured ones are defined. Changes within a host were good to 28%, and those over 0.1 eV had the right sign in 96% of pairs. Ten phonon energies were 37% too low, largely as they leave out the ions beyond the cell.", "light": "Missed. All 16 energies were too low, by 0.45 eV on average (17%; DD-r²SCAN's missed by 12% and HISS's by 11%) and by up to 1.3 in ZnO, though changes over 0.2 eV within a host all had the right sign. Ten widths in GaN were within 11% on average, but their order was unreliable.", "cross_sections": "Missed badly. 30 of 44 got a value. The 16 that release under three times their relaxation energy were off by a median factor of 10, and by up to 10⁵. The other 14 were off by a median factor of about 6,000, and by up to 10¹⁰ or more, nearly all too low, as were all 7 at attractive centres.", "barriers": "Missed. The cross-sections' own had a value for only 11, which missed by 0.02 eV on average, or as much as their size. Of the 16 classical barriers on the curves, 8 were under 0.1 eV, and the rest were 0.12 to 2.3 eV. So a high barrier or a small cross-section here doesn't show that the real capture is slow."}, "known_error": "A random sample, of 69 levels of 25 defects, was repeated in HSE06 in a cell about twice as large, at one k-point. In gaps over 2 eV the levels moved by 0.3% of the gap on average, the relaxation energies by 1.5% of their mean and the barriers by 5% of theirs. In narrower gaps those were 1.3%, 7% and 27%, the last mostly in a few cases. Cross-sections typically moved under twofold, but at worst by over 10⁵ (in Ge). By the later, fuller set of those repeats, about one in nine distances between the minima, and one in seven Huang–Rhys factors, moved by 10% or more. Searching 26 crossings in all coordinates changed their barriers by about 20% of their mean, and lowered 5 by over 0.1 eV. In a small cell, VASP's HSE06 repeated 172 sums of the two relaxation energies to 0.3% of their mean in the wider gaps, and to 0.5% in the narrower. In one more it ended in another electronic state, and was 55% higher. A barrier that rests on an extended curve is rough. Searching 61 defects again, with three times the random moves, found a lower state at 7 of their 183 stable charges (4%).", "definitions": "Q is the mass-weighted distance along the straight line from the higher charge's minimum (x = 0) to the lower's (x = 1). A charge's relaxation energy is its energy at the other's structure above its own minimum. Its phonon energy is from the cell's curvature along Q about that minimum, and its Huang–Rhys factor counts the phonons in its relaxation. A barrier on the curves is the least classical energy at which the two states meet, with the carrier at its band's edge. Tunnelling or a crossing off the line can make a real activation energy far lower, and a repulsive centre's field adds to it. Marcus's is (released − λ)²/4λ, for the mean relaxation energy λ, where the two are within twofold. A capture is inverted if it releases more than the final charge's relaxation energy. Light's energies are vertical ones, between the level and that band's edge. They're given where they lie in the gap and both charges keep the carrier on the defect, and don't show that it glows. A width is at half height, for a Gaussian. It takes one vibration along the line for all those in the cell, and so is narrower than they would give wherever soft and stiff ones both take part. A cross-section is for direct capture by many phonons alone, into one final structure, and is the coefficient over √(3kT/m), with the density-of-states mass. It leaves out capture through excited or hydrogen-like states, other vibrations, Auger capture and light, so a real one can be far larger. The carrier is taken to be in its band, though many oxides trap holes by themselves. A host's atom between the sites, with an empty site beside it, has sometimes just swung aside by about 1 Å, with its bonds whole. A small v is a vacancy.", "notes_with_values_in_HSE06_unless_they_name_another_method": ["In this host HSE06 traps a hole with no defect, about 0.24 eV from its band's edge. So a defect binds one only by as much as its level is deeper than that.", "Some of these results are doubtful; see the notes after them."], "band_gap_eV": {"HSE06": 4.21, "DD-r²SCAN": 5.54, "HISS": 5.39, "r²SCAN": 3.02}, "level_above_valence_band_eV": {"HSE06": 2.42, "DD-r²SCAN": 3.28, "HISS": 3.12, "r²SCAN": 1.56}, "distance_between_the_minima_u½Å": {"HSE06": 2.48, "DD-r²SCAN": 2.49, "HISS": 2.55, "r²SCAN": 2.33}, "longest_move_of_an_atom_Å": {"HSE06": 0.18, "DD-r²SCAN": 0.19, "HISS": 0.19, "r²SCAN": 0.17}, "part_of_each_relaxation_energy_from_ions_beyond_the_cell_eV": 0.3, "states": [{"charge": -2, "net_spin_μB": 2, "structure_in_HSE06": "One Be lies on a 4-fold site of Ga, with 4 O at 1.63 to 1.79 Å. One Ga lies between the sites, with 6 O at 1.96 to 2.05 Å. A 4-fold site of Ga is empty, 3.62 Å from the Be and 1.81 Å from the Ga. A 4-fold site of Ga is empty, 5.84 Å from the Be and 1.80 Å from the Ga. The two empty sites are 3.61 Å apart. Those two atoms are 4.50 Å apart.", "relaxation_energy_eV": {"HSE06": 1.22, "DD-r²SCAN": 1.34, "HISS": 1.4, "r²SCAN": 0.83}, "phonon_energy_meV": {"HSE06": 36, "DD-r²SCAN": 37, "HISS": 37, "r²SCAN": 33}, "Huang_Rhys_factor": {"HSE06": 30.0, "DD-r²SCAN": 32.0, "HISS": 34.0, "r²SCAN": 20.0}}, {"charge": -3, "net_spin_μB": 1, "structure_in_HSE06": "One Be lies on a 4-fold site of Ga, with 4 O at 1.63 to 1.80 Å. One Ga lies between the sites, with 6 O at 1.96 to 2.07 Å. A 4-fold site of Ga is empty, 3.62 Å from the Be and 1.82 Å from the Ga. A 4-fold site of Ga is empty, 5.84 Å from the Be and 1.79 Å from the Ga. The two empty sites are 3.61 Å apart. Those two atoms are 4.51 Å apart.", "relaxation_energy_eV": {"HSE06": 1.31, "DD-r²SCAN": 1.38, "HISS": 1.43, "r²SCAN": 0.87}, "phonon_energy_meV": {"HSE06": 39, "DD-r²SCAN": 40, "HISS": 40, "r²SCAN": 38}, "Huang_Rhys_factor": {"HSE06": 29.0, "DD-r²SCAN": 31.0, "HISS": 32.0, "r²SCAN": 19.0}}], "electron_capture": {"reaction": "Be_Ga–v_Ga(-2) + e⁻ → Be_Ga–v_Ga(-3)", "centre": "repulsive", "energy_released_eV": {"HSE06": 1.79, "DD-r²SCAN": 2.26, "HISS": 2.28, "r²SCAN": 1.46}, "barrier_rests_on_an_extended_curve_in": "HSE06", "barrier_on_the_curves_eV": {"HSE06": 0.05}, "Marcus's_barrier_eV": {"HSE06": 0.05, "DD-r²SCAN": 0.15, "HISS": 0.13, "r²SCAN": 0.11}, "emitted_light_eV": {"HSE06": 0.48, "DD-r²SCAN": 0.88, "HISS": 0.84, "r²SCAN": 0.59}, "its_width_at_0_K_eV": {"DD-r²SCAN": 0.59, "HISS": 0.6, "r²SCAN": 0.43}, "absorbed_light_that_frees_the_carrier_eV": {"HSE06": 3.01, "DD-r²SCAN": 3.61, "HISS": 3.68, "r²SCAN": 2.29}, "direct_multiphonon_cross_section_at_300_K_cm²": {"HSE06": 2.4e-19, "DD-r²SCAN": 2e-20, "HISS": 3.2e-20, "r²SCAN": 2.8e-20}, "its_range_among_the_hybrids_in_decades": 1.1, "in_HSE06": {"coupling_eV_per_u½Å": 0.0096, "coupling_taken_at": "Be_Ga–v_Ga(-3)", "Sommerfeld_factor_at_300_K": 0.0013, "coefficient_at_300_K_cm³_per_s": 5.5e-12, "cross_section_cm²": {"150 K": 2.4e-20, "450 K": 7.5e-19}, "its_activation_energy_near_300_K_eV": 0.08}}, "hole_capture": {"reaction": "Be_Ga–v_Ga(-3) + h⁺ → Be_Ga–v_Ga(-2)", "centre": "attractive", "energy_released_eV": {"HSE06": 2.42, "DD-r²SCAN": 3.28, "HISS": 3.12, "r²SCAN": 1.56}, "barrier_rests_on_an_extended_curve_in": "HSE06, DD-r²SCAN and HISS", "barrier_on_the_curves_eV": {"r²SCAN": "not found, as the level stops moving"}, "Marcus's_barrier_eV": {"HSE06": 0.26, "DD-r²SCAN": 0.67, "HISS": 0.51, "r²SCAN": 0.15}, "emitted_light_eV": {"HSE06": 1.2, "DD-r²SCAN": 1.93, "HISS": 1.71, "r²SCAN": 0.73}, "its_width_at_0_K_eV": {"HSE06": 0.53, "DD-r²SCAN": 0.59, "HISS": 0.6}, "absorbed_light_that_frees_the_carrier_eV": {"HSE06": 3.73, "DD-r²SCAN": 4.66, "HISS": 4.55, "r²SCAN": 2.43}, "doubts_on_the_cross_section": "An attractive centre often captures much faster through its hydrogen-like states.", "direct_multiphonon_cross_section_at_300_K_cm²": {"HSE06": 1e-16, "DD-r²SCAN": 6.8e-21, "HISS": 5.6e-19}, "its_range_among_the_hybrids_in_decades": 4.2, "in_HSE06": {"coupling_eV_per_u½Å": 0.013, "coupling_taken_at": "Be_Ga–v_Ga(-2)", "Sommerfeld_factor_at_300_K": 84.0, "coefficient_at_300_K_cm³_per_s": 6.3e-10, "cross_section_cm²": {"150 K": 5.4e-17, "450 K": 2.8e-16}, "its_activation_energy_near_300_K_eV": 0.05}}, "agreement_between_methods": {"the_level_lies": {"in the gap's upper half": "HSE06, DD-r²SCAN, HISS and r²SCAN"}, "the_lower_barrier_on_the_curves_is": {"the electron's": "HSE06, DD-r²SCAN and HISS"}, "the_electron's_capture_is": {"inverted": "HSE06, DD-r²SCAN, HISS and r²SCAN"}, "the_hole's_capture_is": {"inverted": "HSE06, DD-r²SCAN, HISS and r²SCAN"}, "range_of_λ_among_the_hybrids_as_percent_of_its_mean": 11}, "atoms_in_HSE06": {"orbital_that_takes_the_carrier": "By Löwdin's projections at x = 0.5 and one k-point, which can make like atoms differ, it has 83% on O10 (mostly p), and 2% on the half of the atoms that is furthest from the defect.", "bonds_and_near_distances_that_change_most_Å_from_-2_to_-3": ["O13–Ga4 2.032 → 2.223", "Ga4–O10 1.982 → 1.819", "Ga3–O16 2.017 → 2.176", "Ga3–O10 1.974 → 1.819", "Ga5–O14 2.095 → 2.000", "O10–O5 3.064 → 3.153", "Ga2–O15 2.079 → 1.997", "O8–O10 3.071 → 3.149", "O8–O5 2.856 → 2.900"], "shortest_distances_between_a_vacancy's_neighbours_Å": ["O–O 2.86 → 2.85 (3.04 in the perfect crystal)", "O–O 2.86 → 2.90 (3.04 in the perfect crystal)", "O–O 2.98 → 2.99 (2.96 in the perfect crystal)", "O–O 2.98 → 2.99 (2.96 in the perfect crystal)", "O–O 3.02 → 3.03 (2.96 in the perfect crystal)", "O–O 3.02 → 3.04 (2.96 in the perfect crystal)"], "columns": "atom | place at x = 0, in Å from the defect's middle | move to x = 1, in Å | moments at x = 0 and 1, in μB | Bader charges likewise", "about_those_places": "The cell is periodic, and some of these atoms lie nearer to each other, or to the defect's middle, by their images in the next cell than by these places."}, "curves_in_HSE06": {"columns": "x | Q in u½Å | the cell's energy in eV above its own minimum, of Be_Ga–v_Ga(-2) | of Be_Ga–v_Ga(-3). Brackets mark a point that the curve leaves out, as one charge's electrons are changing their state there or before it, and a dash one that wasn't obtained.", "points": ["-1.64 | -4.05 | 2.623 | –", "-1.22 | -3.01 | 1.411 | –", "-0.80 | -1.98 | 0.603 | –", "-0.39 | -0.96 | 0.140 | (1.282)", "0.00 | 0.00 | 0.000 | 1.009", "0.25 | 0.62 | 0.058 | 0.583", "0.50 | 1.24 | 0.234 | 0.266", "0.75 | 1.86 | 0.527 | 0.068", "1.00 | 2.48 | 0.927 | 0.000", "1.36 | 3.37 | (1.547) | 0.153", "1.71 | 4.23 | – | 0.618", "2.05 | 5.07 | – | 1.421", "2.39 | 5.91 | – | 2.625"]}, "host_crystal": {"primitive_cell_Å": ["0.0000 3.0398 0.0000", "-1.3888 0.0000 5.6410", "6.1283 -1.5199 0.0022"], "supercell_matrix": [[-2, -2, -1], [-4, 1, 0], [1, -1, -2]], "nearest_image_Å": 12.6, "means_over_directions_in_r²SCAN": {"optical_permittivity": 3.78, "static_permittivity": 11.0, "mean_longitudinal_optical_phonon_meV": 80}, "masses_of_one_band_and_valley_in_HSE06": {"electron": {"density_of_states": 0.27, "harmonic_mean": 0.27}, "hole": {"density_of_states": 3.7, "harmonic_mean": 3.6}}}, "notes_on_the_results": {"notes_with_values_in_HSE06_unless_they_name_another_method": ["In the search for starts this pair at -2 and -3 lay above its separated parts at every Fermi level, so there it isn't bound, and would last only while they can't move.", "In r²SCAN the level stops moving along the line before it reaches the valence band. An excited state, which an extended curve may follow, or other motions could still take it there, so this doesn't show that holes are captured slowly.", "In r²SCAN the carrier changes its orbital on the defect between the minima. The curves keep to one orbital, so barriers beyond that change are less sure."]}, "run_times": ["HSE06 relaxation and search for lower electronic states in our DFT code, 3 runs (169 atoms): 31 to 57 s each on one H100.", "HSE06 in our DFT code: both charges' relaxations, the points of both curves, and the searches for lower electronic states (169 atoms): 251 s on one H100.", "HSE06 relaxation of the perfect supercell, and band edges in the primitive cell, in our DFT code (170 atoms): 19 s on one H200.", "HSE06 electron–phonon couplings with the band edges in our DFT code (169 atoms): 230 s on one H100.", "DD-r²SCAN in our DFT code: both charges' relaxations, the points of both curves, and the searches for lower electronic states (169 atoms): 364 s on one H100.", "DD-r²SCAN relaxation of the perfect supercell, and band edges in the primitive cell, in our DFT code (170 atoms): 17 s on one H200.", "HISS in our DFT code: both charges' relaxations, the points of both curves, and the searches for lower electronic states (169 atoms): 331 s on one H100.", "HISS relaxation of the perfect supercell, and band edges in the primitive cell, in our DFT code (170 atoms): 51 s on one H200.", "r²SCAN in our DFT code: both charges' relaxations, the points of both curves, and the searches for lower electronic states (169 atoms): 1,341 s on 32 vCPUs (Intel Xeon 6975P-C).", "r²SCAN relaxation of the perfect supercell, and band edges in the primitive cell, in our DFT code (170 atoms): 20 s on 32 vCPUs (AMD EPYC)."]}